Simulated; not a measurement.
{"formula": "AgAsSe2", "space_group": "R-3m", "property": "Seebeck coefficient against doping and temperature", "of": {"carriers": "holes"}, "method": {"name": "Boltzmann equation at a constant relaxation time, on r²SCAN's bands with spin–orbit coupling", "program": "The DFT code and BoltzTraP2 26.3.1", "known_error": "In our tests on six undoped semimetals at 300 K, it had the wrong sign in four, and missed the measured coefficients by 9 to 177 μV/K. In later tests with the DFT code on ScAs and WSi₂, whose bands overlap by over 1 eV, it had the right signs, and missed their small coefficients by up to 7 μV/K. In our tests on 18 doped crystals with gaps under 1 eV in r²SCAN, it missed 76 measured coefficients by 24 μV/K in the median, and nine in ten by under 100."}, "notes": ["BoltzTraP2 interpolated the bands from 827 k-points that symmetry leaves distinct, and misses further points near the edges by about 1 meV.", "The undoped values hang on the gap, and the coefficient above all on the assumption that electrons and holes have the same relaxation time.", "Each mass is that of one parabolic band with as many holes and the same conductivity or Seebeck coefficient. Those are of the holes alone, and count the undoped crystal's own among them.", "The values without an axis are for grains of all orientations side by side.", "While one sign of carrier conducts, the coefficient depends on how the relaxation time changes with energy, and not on its length. The second set of values has scattering in proportion to the density of states, which in doped crystals missed measurements by more, nearly always falling short, and sometimes had the wrong sign.", "Doping only moves the Fermi level in the static crystal's bands, which is crude at 10²¹ per cm³. Phonon drag and polarons are left out, and whether the crystal can be so doped or so heated isn't calculated.", "The remaining notes are on the crystal's structure and ground state.", "A real form can lie above another if it is made at high pressure or temperature. DFT can also misrank two forms, as r²SCAN puts rutile above anatase, and hcp Co above bcc.", "r²SCAN puts Cu's and Ag's filled d levels too high, so such a compound's gap is typically 0.6 to 1.1 eV too narrow, and can close."], "caution": "Some of these results are doubtful; see the notes after them.", "structure": {"cell": {"a": 3.893, "c": 19.609}, "sites": [["Ag", "3a", 0, 0, 0], ["As", "3b", 0, 0, 0.5], ["Se", "6c", 0, 0, 0.2455]], "relaxed_in": "r²SCAN", "starting_structure": "a measured one from the Crystallography Open Database"}, "values": {"net_doping_per_cm3": [1e+18, 1e+19, 1e+20, 1e+21], "seebeck_coefficient_microvolt_per_K": {"300 K": [6, 257, 199, 73], "600 K": [-16, 15, 201, 120], "900 K": [-20, -10, 78, 145]}, "seebeck_coefficient_with_scattering_by_density_of_states_microvolt_per_K": {"300 K": [-107, 102, 101, 54], "600 K": [-107, -94, 51, 93], "900 K": [-92, -88, -42, 106]}, "seebeck_coefficient_by_axis_microvolt_per_K": {"a": {"300 K": [0, 253, 198, 74], "600 K": [-19, 13, 199, 121], "900 K": [-20, -11, 77, 145]}, "c": {"300 K": [28, 269, 202, 71], "600 K": [-9, 23, 204, 118], "900 K": [-19, -10, 79, 143]}}, "conductivity_over_relaxation_time_1e18_per_ohm_m_s": {"300 K": [1.0, 1.5, 11, 100], "600 K": [9.2, 9.1, 13, 99], "900 K": [25, 25, 26, 95]}, "conductivity_over_relaxation_time_by_axis_1e18_per_ohm_m_s": {"a": {"300 K": [1.1, 1.7, 13, 110], "600 K": [10, 10, 15, 110], "900 K": [28, 28, 29, 110]}, "c": {"300 K": [0.72, 1.1, 8.9, 80], "600 K": [6.9, 6.8, 10, 76], "900 K": [19, 19, 20, 73]}}, "undoped_seebeck_coefficient_microvolt_per_K": {"300 K": -39, "600 K": -20, "900 K": -21}, "undoped_seebeck_coefficient_with_scattering_by_density_of_states_microvolt_per_K": {"300 K": -131, "600 K": -108, "900 K": -92}, "undoped_seebeck_coefficient_by_axis_microvolt_per_K": {"a": {"300 K": -45, "600 K": -22, "900 K": -21}, "c": {"300 K": -19, "600 K": -13, "900 K": -20}}, "undoped_conductivity_over_relaxation_time_1e18_per_ohm_m_s": {"300 K": 1.0, "600 K": 9.2, "900 K": 25}, "undoped_conductivity_over_relaxation_time_by_axis_1e18_per_ohm_m_s": {"a": {"300 K": 1.2, "600 K": 10, "900 K": 28}, "c": {"300 K": 0.73, "600 K": 6.9, "900 K": 19}}, "undoped_carriers_of_each_sign_per_cm3": {"300 K": 3.4e+18, "600 K": 3.5e+19, "900 K": 1e+20}, "fermi_level_below_the_valence_band_top_eV": {"300 K": [-0.06, -0.03, 0.04, 0.17], "600 K": [-0.08, -0.07, -0.01, 0.15], "900 K": [-0.09, -0.09, -0.05, 0.13]}, "conductivity_mass_in_electron_masses": {"300 K": [0.24, 0.24, 0.25, 0.27], "600 K": [0.26, 0.26, 0.27, 0.29], "900 K": [0.28, 0.28, 0.28, 0.3]}, "seebeck_mass_in_electron_masses": {"300 K": [1.7, 1.8, 2.1, 2.5], "600 K": [2.2, 2.2, 2.3, 2.3], "900 K": [2.2, 2.2, 2.2, 2.1]}, "highest_power_factor_over_relaxation_time_1e10_W_per_m_K2_s": {"300 K": 64, "600 K": 150, "900 K": 200}, "doping_at_that_power_factor_per_cm3": {"300 K": 5e+20, "600 K": 7e+20, "900 K": 1e+21}, "seebeck_coefficient_at_that_power_factor_microvolt_per_K": {"300 K": 111, "600 K": 144, "900 K": 145}, "gap_of_these_bands_eV": 0.1}, "ground_state": {"method": "r²SCAN", "program": "dft", "energy_above_hull_meV_per_atom": 69, "magnetic_order": "none"}, "notes_on_the_results": {"notes": ["The undoped crystal's own electrons and holes change the coefficient by 10 μV/K or more up to 10¹⁹ per cm³ at 300 K, up to 10²⁰ at 600 K and up to 10²⁰ at 900 K, and the second set's often at heavier doping and lower temperature too. Those values, of which some even have their sign reversed, hang on the gap, and on giving electrons and holes the same relaxation time. r²SCAN usually makes a gap too narrow. HSE06 gives these bands a gap of 0.36 eV.", "The bands have a gap of 0.10 eV, against a gap of 0.11 eV without spin–orbit coupling. A narrow gap or an overlap can change much with the method, and these results with it.", "Within 0.3 eV of their top, the valence bands have maxima at a point near k = (0.21, 0.21, 0) (6 valleys) and at a point near k = (0.16, 0, 1.02) (6 valleys, 0.07 eV lower). Here k is in the reciprocal axes of the conventional cell. Valleys with a barrier of under 15 meV between them count as one.", "The highest power factor is sought among the dopings of 10¹⁷ to 10²¹ per cm³ that give the coefficient the carriers' own sign, and leave the Fermi level within 0.5 eV of the gap. At 900 K it is still rising at one of those limits.", "The remaining notes are on the crystal's structure and ground state.", "The crystal lies 69 meV per atom above another structure of this formula, one built by analogy with a form of AgAsS₂, in space group R-3."]}, "run_times": {"this_property": ["r²SCAN+SOC single point with band energies (4 atoms, 256 k-points, bands at 58 k-points): 17 s on 4 vCPUs (AMD EPYC).", "r²SCAN+SOC single point with band energies, 3 runs (4 atoms, 256 k-points): from 13 s (bands at 264 k-points) to 20 s (bands at 263 k-points) on 16 vCPUs (AMD EPYC), summing to 48 s.", "BoltzTraP2, band interpolation and Boltzmann transport (4 atoms, 4 bands, 827 irreducible k-points): 48 s on 4 vCPUs (AMD EPYC).", "BoltzTraP2, band interpolation and search for valleys (4 atoms, 4 bands, 827 irreducible k-points): 43 s on 4 vCPUs (AMD EPYC).", "Together these used 20 vCPU-minutes."]}}